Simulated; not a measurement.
{"film": "amorphous ZrSiO₄", "guest": "Sn", "charge": "+2", "method": "Plane-wave PAW DFT in our DFT code, at Γ, in fixed periodic cells with one added atom of the guest. Many starts were proposed by a learned potential, and r²SCAN found every structure here, with a cutoff of 330 eV, coarse grids and a held total spin. Energies are single points at those structures, with a free spin and the program's search for lower electronic states, in r²SCAN, r²SCAN+rVV10 and PBEsol at 570 eV, and in HSE06 and DD-PBE0 at 510 eV. (The cutoffs are smooth, and the program's warnings quote their upper ends, 10% higher.) Another method may prefer another site, spin or path than r²SCAN's. DD-PBE0 is PBE0 with 1/ε∞ of exact exchange, here 0.3. A full shell with a wide gap was tested for a magnetic state only in r²SCAN. There is no spin–orbit coupling, and no thermal or zero-point term. A cell's highest filled and lowest empty Kohn–Sham levels are given where they lie at the guest, shifted for its images, which can put them outside the gap.", "cells": "The film is modelled by 6 periodic cells, with no surface, which were chosen from 8 for a low energy, a wide gap and few dangling bonds. First the learned potential PET-MAD-S 1.6 quenched them from the melt at a median rate of about 70 K/ps, with springs to keep hot anions from pairing. r²SCAN, in an earlier build of our DFT code, then aged each by keeping whichever of over 100 local disturbances lowered it, and r²SCAN+rVV10 relaxed it to zero stress. This record uses 2 of them.", "check_against_measurements": "This film and charge haven't been checked. In the method's main check, which it missed, singly charged ions' barriers in SiO₂ and As₂Se₃ were about a quarter too low. Six looser comparisons were from 56% too low to 31% too high, and four disputed or doubtful measurements were missed by factors of 2 to 9.", "known_errors": "Cells' barriers scatter by a median 21% of their mean. A missed chain leaves a barrier too high, and a missed site too low. Searched twice as hard from another seed, 11 barriers under 2.8 eV moved by a mean of 7% (37% at worst). Higher ones are usually too high: 11 moved by a mean of 12% (39% at worst), mostly downwards. The RPA, at r²SCAN's structures, differed from 113 full shells' barriers by a mean of 4%, and VASP's r²SCAN from 14 barriers by 1%. In cells four times as large, 9 barriers at charge +1 moved by a mean of 1.4%, and 3 other saddles weren't found again. Real films have rarer and deeper traps, and other defects, than a few small cells do.", "film_alone": {"atoms_in_a_cell": {"O": 72, "Si": 18, "Zr": 18}, "density_g_per_cm3": 3.84, "r²SCAN_permittivity_at_Γ_as_a_median_of_three_cells": {"static": 10.43, "optical": 3.29}, "gap_at_Γ_eV": {"r²SCAN": 4.34, "r²SCAN+rVV10": 4.32, "PBEsol": 3.81, "HSE06": 5.51, "DD-PBE0": 6.78}}, "definitions": "A cell's barrier is the highest top on the lowest chain of hops found that takes the guest from its lowest site to a site at least 10 Å away, and counts from the lowest site. The search, in r²SCAN, pulled the guest from the low sites in many directions, ran elastic bands between some of them, converged the saddles that mattered, and relaxed to both sides of each. The other methods were run only at the first site and r²SCAN's one or two highest tops, so they can miss their own highest. It's that atom's own barrier, with no field and no other defect. The charge is the whole cell's, and the barrier has no correction for its images. The film's strain energy is that of its atoms as they stand, with the guest taken away, over the untouched film. Its lasting change compares the last site with the first, each emptied and relaxed. Two of the film's atoms count as bonded up to 0.33 Å over their covalent radii's sum, unless both are Si, Ge, B or P and they share two or more N, O or C neighbours. A bond is listed as broken or made only if their distance also changes by over 0.5 Å, and a metal's contacts with metals, Si or Ge aren't listed.", "this_charge's_mean_energy_over_the_stablest_at_mid-gap_eV": {"r²SCAN": 0.0, "HSE06": 0.0}, "mean_barrier_eV": {"r²SCAN": 3.47, "r²SCAN+rVV10": 3.49, "PBEsol": 3.04, "HSE06": 3.26, "DD-PBE0": 3.24}, "methods_spread_percent_of_r²SCAN's": 13, "methods_agree_on_the_cells'_order": true, "rates": {"about": "log₁₀ of the rate a second of such a move, from each method's mean barrier, with an assumed prefactor of 10¹³ a second, no field, and the film and the charge unchanged. An error of 0.2 eV is 1.5 powers of ten at 400 °C.", "100 °C": {"r²SCAN": -33.9, "r²SCAN+rVV10": -34.1, "PBEsol": -28.1, "HSE06": -31.0, "DD-PBE0": -30.8, "r²SCAN's_slowest_and_fastest_cells": [-40.6, -27.1]}, "400 °C": {"r²SCAN": -13.0, "r²SCAN+rVV10": -13.1, "PBEsol": -9.8, "HSE06": -11.4, "DD-PBE0": -11.3, "r²SCAN's_slowest_and_fastest_cells": [-16.7, -9.2]}}, "by_cell": {"cell 1": {"search": "13 paths that a learned potential proposed, 220 pulls and 5 bands met 97 sites and 49 converged saddles, in 10,083 force calls, of which the last 4,747 gained little or nothing.", "barrier_eV": {"r²SCAN": 2.97, "r²SCAN+rVV10": 3.02, "PBEsol": 2.58, "HSE06": 2.71, "DD-PBE0": 2.71}, "r²SCAN": {"lowest_site": {"film's_bonds_changed": {"broken": {"Zr–O": 4}, "made": {"Zr–O": 5}}, "neighbours_Å": "O 2.19, O 2.24, O 2.25", "guest's_Bader_charge_e": 1.49, "cell's_moment_μB": 0, "highest_filled_level": {"over_the_film's_valence_edge_eV": 0.01, "share_on_the_guest": 0.41}, "film's_strain_energy_eV": 2.24, "atoms_within_3.6_Å_of_the_guest_xyz": "O 0.84 -1.96 -0.50; O -2.15 0.00 -0.62; O 0.33 -0.21 -2.22; O -1.75 1.32 1.76; O 2.58 0.45 -1.15; Si 1.64 0.71 -2.47; Zr -2.69 2.04 0.11; O -1.32 2.83 -1.39; O -1.72 -2.62 1.38; Zr 0.17 -2.38 -2.48; O 1.15 2.26 -2.42"}, "highest_top": {"distance_from_the_lowest_site_Å": 6.9, "film's_bonds_changed_since_then": {"broken": {"Zr–O": 6}, "made": {"Zr–O": 4}}, "neighbours_Å": "O 2.13, O 2.21, O 2.35, O 2.38", "guest's_Bader_charge_e": 1.44, "cell's_moment_μB": 0, "highest_filled_level": {"over_the_film's_valence_edge_eV": 0.57, "share_on_the_guest": 0.3}, "lowest_empty_level": {"over_the_film's_valence_edge_eV": 2.87, "share_on_the_guest": 0.31}, "film's_strain_energy_eV": 2.42, "atoms_within_3.6_Å_of_the_guest_xyz": "O 0.64 1.16 1.67; O 0.86 -1.95 -0.58; O -1.73 1.38 -0.79; O 0.49 1.32 -1.92; O -2.16 0.86 1.72; O -2.28 -1.26 -1.42; Zr 0.36 -2.78 1.22; Zr -0.65 0.06 3.07; Zr -1.61 0.08 -2.76; Si -2.92 1.24 0.35; O 0.82 -1.50 2.71; Zr -0.36 3.12 -1.09; O 0.02 -1.02 -3.26; O -0.88 3.33 0.86"}, "hops": [{"top_eV": 0.75, "top_is": "the highest point of a pull or a band, as no saddle converged", "neighbours_at_the_top_Å": "O 2.26, O 2.40, O 2.57", "next_site_eV": 0.22, "neighbours_there_Å": "O 2.14, O 2.14, O 2.35", "guest_moves_Å": 1.1, "film's_largest_move_Å": 1.3, "lesser_sites_passed": 3}, {"top_eV": 1.91, "neighbours_at_the_top_Å": "O 2.12, O 2.28, O 2.51", "next_site_eV": 0.59, "neighbours_there_Å": "O 2.19, O 2.54, O 2.63, O 2.65", "guest_moves_Å": 4.8, "film's_largest_move_Å": 1.1, "lesser_sites_passed": 2}, {"top_eV": 1.7, "neighbours_at_the_top_Å": "O 2.15, O 2.33, O 2.44", "next_site_eV": 0.39, "neighbours_there_Å": "O 2.18, O 2.20, O 2.56", "guest_moves_Å": 5.2, "film's_largest_move_Å": 0.4, "lesser_sites_passed": 2}, {"top_eV": 2.97, "neighbours_at_the_top_Å": "O 2.13, O 2.21, O 2.35, O 2.38", "next_site_eV": 2.59, "neighbours_there_Å": "O 2.07, O 2.12, O 2.16, O 2.60, Zr 3.05", "guest_moves_Å": 3.2, "film's_largest_move_Å": 1.4, "lesser_sites_passed": 2}, {"top_eV": 2.8, "neighbours_at_the_top_Å": "O 2.10, O 2.17, O 2.56, O 2.57, Zr 2.92", "next_site_eV": 0.54, "neighbours_there_Å": "O 2.15, O 2.24, O 2.58, O 2.59", "guest_moves_Å": 3.7, "film's_largest_move_Å": 0.3}], "film's_bonds_changed_at_the_end": {"broken": {"Zr–O": 6}, "made": {"Zr–O": 4}}, "lasting_change_in_the_film_eV": -0.15}}, "cell 2": {"search": "7 paths that a learned potential proposed, 195 pulls and 5 bands met 82 sites and 29 converged saddles, in 8,455 force calls, of which the last 4,668 gained little or nothing.", "barrier_eV": {"r²SCAN": 3.97, "r²SCAN+rVV10": 3.96, "PBEsol": 3.5, "HSE06": 3.8, "DD-PBE0": 3.77}, "r²SCAN": {"lowest_site": {"film's_bonds_changed": "none", "neighbours_Å": "O 2.11, O 2.29, O 2.45", "guest's_Bader_charge_e": 1.49, "cell's_moment_μB": 0, "film's_strain_energy_eV": 1.89, "atoms_within_3.6_Å_of_the_guest_xyz": "O -0.47 1.71 1.14; O 0.99 1.07 -1.78; O -1.31 0.05 -2.07; O 2.30 1.51 0.69; O -2.37 -0.23 1.72; Si -0.23 1.03 -2.83; Zr 1.01 2.12 2.54; O -0.14 0.50 3.45"}, "highest_top": {"distance_from_the_lowest_site_Å": 4.6, "film's_bonds_changed_since_then": {"broken": {"Si–O": 1}, "made": {"Si–O": 1}}, "neighbours_Å": "O 2.11, O 2.12, O 2.27, O 2.51, O 2.56", "guest's_Bader_charge_e": 1.5, "cell's_moment_μB": 0, "highest_filled_level": {"over_the_film's_valence_edge_eV": 0.63, "share_on_the_guest": 0.4}, "film's_strain_energy_eV": 3.77, "atoms_within_3.6_Å_of_the_guest_xyz": "O 0.86 -0.05 -1.92; O 1.63 -0.63 1.21; O 1.40 1.77 0.19; O -2.32 0.65 0.71; O -0.44 0.44 2.48; Si 0.75 -0.66 2.54; Si -0.44 -0.63 -2.72; O -1.76 0.23 -2.31; Si -2.06 0.33 2.24; O -0.58 -2.14 -2.16; Zr 2.36 1.31 -1.67; O 1.50 -2.78 -0.48; O 3.20 -0.46 -0.96; O 0.09 -2.12 2.83; Zr -3.40 0.37 -0.94; Si 0.26 -3.28 -1.33"}, "hops": [{"top_eV": 1.05, "neighbours_at_the_top_Å": "O 2.03, O 2.23, O 2.48", "next_site_eV": 0.38, "neighbours_there_Å": "O 2.05, O 2.21, Si 2.90", "guest_moves_Å": 2.5, "film's_largest_move_Å": 0.4}, {"top_eV": 2.18, "neighbours_at_the_top_Å": "O 2.15, O 2.45, O 2.49, O 2.54", "next_site_eV": 1.71, "neighbours_there_Å": "O 2.12, O 2.43, O 2.47, O 2.56", "guest_moves_Å": 1.1, "film's_largest_move_Å": 1.1}, {"top_eV": 3.97, "neighbours_at_the_top_Å": "O 2.11, O 2.12, O 2.27, O 2.51, O 2.56", "next_site_eV": 1.13, "neighbours_there_Å": "O 2.21, O 2.22, O 2.32, O 2.61", "guest_moves_Å": 4.6, "film's_largest_move_Å": 0.3}, {"top_eV": 2.45, "neighbours_at_the_top_Å": "O 2.20, O 2.22, O 2.28", "next_site_eV": 1.61, "neighbours_there_Å": "O 2.20, O 2.23, O 2.29", "guest_moves_Å": 2.1, "film's_largest_move_Å": 1.1, "lesser_sites_passed": 2}, {"top_eV": 1.77, "neighbours_at_the_top_Å": "O 2.12, O 2.21", "next_site_eV": 0.0, "neighbours_there_Å": "O 2.10, O 2.33, O 2.42", "guest_moves_Å": 3.9, "film's_largest_move_Å": 0.5}], "film's_bonds_changed_at_the_end": {"broken": {"Zr–O": 1}}, "lasting_change_in_the_film_eV": 0.0}}}, "run_times": ["further relaxations at one charge, in r²SCAN at the searches' cutoff, in our DFT code, 2 runs (109 atoms): 79 to 85 s each on one H100.", "a stretch of the search for hops, in r²SCAN at the searches' cutoff, in our DFT code, 4 runs (109 atoms): 324 to 498 s each on one H100.", "searches for saddles and their ends with a learned potential, and not DFT, 4 runs (109 atoms): 278 to 602 s each on one shared H100.", "saddles from proposed paths, in r²SCAN at the searches' cutoff, in our DFT code, 2 runs (109 atoms): 108 to 231 s each on one H100.", "bands that could complete a lower chain, in r²SCAN at the searches' cutoff, in our DFT code (109 atoms): 27 s on one H100.", "single points in r²SCAN, with the search for lower states, in our DFT code, 8 runs (108 to 109 atoms): 66 to 662 s each on 8 vCPUs (AMD EPYC 9755).", "single points in r²SCAN, then r²SCAN+rVV10, then PBEsol, with the search for lower states, in our DFT code, 5 runs (109 atoms): 136 to 366 s each on 8 vCPUs (AMD EPYC 9755).", "single points in HSE06, then DD-PBE0, with the search for lower states, in our DFT code, 5 runs (109 atoms): 17 to 24 s each on one H100.", "relaxations of the film with the guest taken out, in r²SCAN at the searches' cutoff, in our DFT code, 2 runs (108 atoms): 182 to 255 s each on 4 vCPUs (AMD EPYC 9755)."]}